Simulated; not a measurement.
{"formula": "BaTiO3", "space_group": "P6_3/mmc", "property": "point defect", "of": {"defect": "Al on Ti's site", "site": ["Ti", "2a", 0, 0, 0]}, "method": {"name": "r²SCAN supercell at one k-point, searched from several starting structures in PBEsol, relaxed in VASP, given its energies by single points in our DFT code, corrected for its size, and set against HSE06's band edges", "program": "VASP 6.6.1 for the supercells' structures, with our DFT code for their energies, our DFT code for the band edges and the permittivity, and pydefect 0.10.1 for the correction", "known_error": "Twenty-four acceptors' levels were 0.26 eV from measured ones on average, and mostly too deep, and localised holes were up to 0.8 eV too deep; formation energies were 0.5 eV off for Schottky and Frenkel pairs, nearly all in halides, and a like calculation of neutral oxygen vacancies was 0.8 eV off. All those tests but the oxygen vacancies' had VASP's energies for the supercells, and not our DFT code's. The cells weren't relaxed again in our DFT code, which would usually change the energies only slightly."}, "notes": ["This Al has no valence electron left to give once the defect's charge is −1, so at +1 the further holes are on the host's atoms. Only the nearest neighbours are listed, so longer bonds may be left out. In such a compound of Ti, HSE06's gap may be too wide as well as too narrow, and the levels' depths err with it. The edges' error also passes into the formation energies of charged states, and of those with a shallow or localised carrier.", "The remaining notes are on the crystal's structure and ground state.", "The crystal lies 8 meV per atom above another structure of this formula, a measured one (COD 9016624) in space group R3m.", "A real form can lie above another if it is made at high pressure or temperature. DFT can also misrank two forms, as r²SCAN puts rutile above anatase, and hcp Co above bcc.", "The gap in r²SCAN is typically 20 to 30% too narrow, by our tests."], "caution": "Some of these results are doubtful; see the notes after them.", "values": {"host_band_gap_eV": 3.32, "stable_charges": null, "transition_levels": [{"charges": "0/-1", "above_valence_band_eV": null, "below_conduction_band_eV": null}], "formation_energy_with_fermi_level_at_valence_band_top_eV": {"0": null, "-1": 1.87}, "formation_energy_with_fermi_level_in_mid_gap_eV": 0.21, "growth_for_these_energies": {"favours_the_defect": "most", "chemical_potentials_from_elements_at_0_K_eV": {"Al": -6.97, "Ti": -8.77}, "in_equilibrium_with": ["O₂ gas at 1000 K and 1 bar", "solid Ba₄Ti₃O₁₀ from the Materials Project", "solid BaAl₂O₄ from the Materials Project"]}, "unpaired_electrons": {"0": 1, "-1": 0}}, "structure": {"cell": {"a": 5.727, "c": 13.954}, "sites": [["Ba", "2b", 0, 0, 0.25], ["Ba", "4f", "1/3", "2/3", 0.097], ["Ti", "2a", 0, 0, 0], ["Ti", "4f", "1/3", "2/3", 0.6537], ["O", "6h", 0.5179, 0.0358, 0.25], ["O", "12k", 0.1652, 0.3304, 0.5806]], "relaxed_in": "r²SCAN", "starting_structure": "a measured one from the Crystallography Open Database"}, "ground_state": {"method": "r²SCAN", "program": "our DFT code", "energy_above_hull_meV_per_atom": 8, "magnetic_order": "none"}, "notes_on_the_results": {"notes": ["The perfect crystal gains by a distortion that a defect or a carrier set off in another calculation, so it is probably unstable at 0 K, and these numbers are for the undistorted form.", "Charges from +1 to −1 were calculated, in a supercell of 90 atoms whose images lie 9.9 Å apart. There, at one mean-value k-point, away from Γ, VASP relaxed ten defect structures with PBEsol, and then, with r²SCAN, the best at each charge that the defect held. A relaxation stops, often at its first step in the second functional, once it is predicted to gain under 4 meV more in the first or 8 meV in the second, and that gain is counted. One that runs out of steps may have up to 50 meV left. The size correction (after Kumagai and Oba) uses a static permittivity taken as 121 to over 200 by axis. In our DFT code's perturbation theory with r²SCAN a polar vibration is imaginary, at 123i cm⁻¹, so the crystal has no static permittivity of its own, and that vibration is taken as real and very soft. Of two sites it is on the one that is lowest at a charge of −1, by 0.14 eV in PBEsol. Its other charges were started only there, and on another site its levels may differ.", "Aligned by the mean electrostatic potential, HSE06's valence-band top lies 0.72 eV below r²SCAN's, and its conduction-band bottom 0.40 eV above r²SCAN's, whose gap is 2.19 eV with the supercell's settings. Unless it is said below, a deep level stays put while those edges move, so its depth changes by that edge's shift.", "The formation energies and levels are from single points in our DFT code with r²SCAN, at the same k-point, on the structures that VASP relaxed: the perfect cell's and the defect's at charges of +1 and −1, and also as the trapped hole distorts it. The elements' energies are our DFT code's too, as the chemical potentials are. The structures, the spins, the orbitals that decide which states count and the relaxation that follows a capture are VASP's. So are r²SCAN's own gap and band edges above.", "At a charge of −1, it has 6 O at 1.97 Å, where Ti had 6 O at 1.99 Å. At a charge of +1, it has 6 O at 1.82 to 1.99 Å, where Ti had 6 O at 1.99 Å, and two O have formed a bond of 1.56 Å.", "The following capture's numbers are only for information, and aren't settled, since the energy of one of its two charges isn't. At a charge of 0 the defect can capture an electron from the conduction-band bottom, which frees 2.99 eV. The atoms then move, by 2.6 amu^½ Å in mass-weighted distance, and give 1.04 eV to phonons, so the emission peaks at 1.95 eV. Of that relaxation, 0.30 eV is the correction for the cell's size, mostly for the ions' polarisation beyond it. The motion and its forces are only those within the cell. By the forces that set off that motion, the phonons' mean energy is 56 meV, and so the Huang–Rhys factor is 18. That makes the band 0.57 eV wide at half its height in the cold, and 0.64 eV at 300 K. The two states' parabolas cross 0.91 eV up, which is the classical barrier to capture without light. Any error in HSE06's gap passes into these energies. This capture is at the level (0/−1), 0.33 eV above the valence-band top and 2.99 eV below the conduction-band bottom. That isn't among the levels above, since the state at a charge of 0 misses being stable by 0.22 eV where it comes nearest. In that state the hole traps itself. 64% of its orbital is on one O, with 17% in all on two more O nearby. The first O's bond to Ti, of 1.89 Å, lengthens by 0.29 Å, its bond to Al, of 1.97 Å, shortens by 0.02 Å, and its 4 bonds to Ba, of 2.89 to 2.99 Å, change by between −0.02 and +0.03 Å.", "At a charge of +1, but for the move of the valence-band top to HSE06's, holes are bound hardly more deeply than in the perfect crystal, if at all, and may lie on the host. So that charge isn't counted. The charge 0 misses being stable by 0.22 eV. But its hole is taken to move with the valence-band top from r²SCAN to HSE06, which adds 0.72 eV, while those at +1 aren't, in much the same structure. So it may be stable, and its energy and levels aren't settled. Whether a charge more positive than 0 is stable isn't known, since that turns on an energy that this method can't give.", "These numbers aren't settled, and are only for information. The charges that came out stable are +1 and −1. With the Fermi level at the valence-band top, the formation energy came out at 0.77 eV at a charge of +1 and 1.54 eV at 0. A localised carrier's energy is from an orbital of the distorted cell without it, and moves with its band edge from r²SCAN to HSE06. Counted from the valence-band top, the runs put the level (+1/−1) at 0.55 eV.", "O₂ is taken as no richer than at 1000 K and 1 bar, and all else is at 0 K. With the Fermi level less than 1.45 eV below the conduction-band bottom its energy is below zero, so it would form until it had pushed the Fermi level back."]}, "run_times": {"this_property": ["Our DFT code, r²SCAN single point (30 atoms, 32 k-points): 21 s on 4 vCPUs (Intel Xeon Platinum 8488C).", "Our DFT code, HSE06 single point (30 atoms, 32 k-points): 66 s on 16 vCPUs (AMD EPYC).", "Our DFT code, r²SCAN single point with band energies (30 atoms, 75 k-points, bands at 4 k-points): 23 s on 4 vCPUs (Intel Xeon 6975P-C).", "Our DFT code, r²SCAN DFPT Γ-point phonons, permittivity and Born charges with their ground state (30 atoms, 50 k-points, further k-points of its own for the field's response): 1.8 min on 16 vCPUs (AMD EPYC).", "pydefect, finite-size charge corrections, 16 runs: 2 to 5 s each on 4 vCPUs, summing to 47 s.", "Our DFT code, r²SCAN single point, 4 runs (90 atoms, 1 k-point): from 59 s to 2.0 min (both of those: charged cell) on 4 vCPUs (Intel Xeon), summing to 5.4 min.", "Our DFT code, r²SCAN single point with band energies (30 atoms, 75 k-points, bands at 13 k-points): 34 s on 4 vCPUs (Intel Xeon).", "Its runs, timed or not, include those on the perfect crystal, and any on an element, but not those behind its hull of competing phases."]}}